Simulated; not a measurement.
{"material": "amorphous SiO₂/largely crystalline HfO₂ with an oxide layer of 75% Al and 25% Hg", "family": "dipole layers between amorphous silica and largely crystalline hafnia", "design": {"dopant": "Al", "codopant": "Hg", "share": 25}, "added_cations_1e14_per_cm2": {"Al": 5.44, "Hg": 1.81}, "method": "Learned potentials made this structure. NEP89 quenched the two films, and PET-MAD relaxed them, and then, with every mass set to 25 u, melted the middle of the stack at 5000 K, held it at 3200 K for 4.5 ps, cooled it to 1400 K in 9 ps and then to 100 K, and relaxed it. r²SCAN at 500 eV (PAW, Γ point, dipole correction) then relaxed it for up to 12 steps, towards 0.12 eV/Å. Atoms tagged 0 stayed where the potentials put them, and those tagged 2 moved as one body. The undoped stacks' and crystalline oxides' values were calculated beforehand in the DFT code, with the same PAW files. A threshold shift is the vacuum step of a blank, which is the same stack with a layer of HfO₂, less this stack's.", "check_against_measurements": "This method missed its check: for six elements, differences between mean shifts were 0.32 V off, where 0.25 was allowed and predicting no change gives 0.44. That supports a large change's direction, and not its size. The other quantities are unchecked. Measured with Al alone, in other stacks: +40 mV for each 10¹⁴/cm² (Suarez-Segovia et al., IEEE Electron Device Letters), and +0.12 V for 0.56 nm of its oxide (Zheng et al., IEEE Transactions on Electron Devices, 2022). No measured shift was compared for Hg.", "limits": "There is no silicon channel, gate metal or fixed charge, and the layer was put at the interface by hand. The potentials have no explicit long-range electrostatics. PET-MAD's energies favour large dipoles more than r²SCAN's do, so it probably exaggerates differences between layers. The slab's free faces can set its gap. The melt's height is fixed by an assumed volume for each oxide, which the added thickness mostly repeats.", "note": "This is one small glass. Its step scatters from glass to glass by 0.6 to 1.2 V, depending on the layer, so only the mean of many is a prediction. A state's shares are as the DFT code divides it among the atoms, and another division would give other shares.", "zero_of_the_shifts": "The blank only adds HfO₂ to HfO₂, which should shift nothing, yet its vacuum step lies 0.26 ± 0.05 V from that of the stack with no layer, for an unknown cause. So the zero of these shifts is unsure by about that much, and those from the blank were mostly more negative than the measured ones.", "threshold_shift_of_all_cells_V": {"mean": -0.363, "standard_error": 0.088, "cells": 101, "mean_from_the_stack_with_no_layer": -0.082}, "r2SCAN": {"vacuum_step_hafnia_less_silica_eV": -1.657, "slab_gap_eV": 4.089, "highest_filled_state_shares": {"Si": 0.0, "O": 0.95, "Hf": 0.04, "Al": 0.0, "Hg": 0.0}, "lowest_empty_state_shares": {"Si": 0.01, "O": 0.51, "Hf": 0.15, "Al": 0.03, "Hg": 0.3}, "threshold_shift_V": 0.113, "largest_force_left_eV_per_angstrom": 0.233, "dopants": {"Al": {"effective_coordination_number": 4.29, "oxygen_bond_angstrom": 1.804, "share_of_its_oxygens_on_Si": 0.09, "share_of_its_oxygens_on_Hf": 0.86}, "Hg": {"effective_coordination_number": 1.99, "oxygen_bond_angstrom": 2.007, "share_of_its_oxygens_on_Si": 0.25, "share_of_its_oxygens_on_Hf": 0.75}}, "Si_O_Si_bridges": 46, "oxygens_on_one_Si": 4, "O_O_bonds": 0}, "structure_from_the_learned_potentials": {"cell_angstrom": [10.5, 10.5, 29.0], "elements": "Si O Si Si Si O O O O Si O O Si O O O O O Si O O Si O O Si Si O Si O Si O O O O Si O O Si O Si O O O Si Si O Si Si Si O Si O O O Si O O O O O O O O Si O O O O O Si O O Hf O Hf O O O O O O Hf O O O Hf Hf O Hf O O Hf Hf Hf O O Hf O Hf O O Hf Hf Hf O Hf O O O Hf O O Hf Hf Hf O O O O O O Hf O O Hf O O O O O O O O O O Hf O O Hf Hf O O O O Al O Hg O O O O Al O O Al Al O O Hg Al O Al O", "tags": "0000100111000100000111001101100111011011100001101100001110011011110010002212121222122121222221112111211221222211221221211221112222211111121111111111111111111111111", "positions_angstrom": [[8.664, 9.329, 6.43], [10.185, 8.838, 6.369], [7.684, 6.596, 6.283], [7.259, 2.282, 8.709], [7.938, 8.65, 11.872], [2.057, 10.131, 6.351], [5.978, 1.662, 7.915], [2.628, 5.498, 11.402], [3.821, 7.738, 12.034], [2.754, 2.354, 9.317], [9.453, 3.037, 5.436], [3.985, 9.291, 7.826], [4.941, 5.082, 6.456], [10.204, 10.246, 9.884], [10.035, 4.465, 7.685], [1.264, 8.725, 8.415], [8.048, 9.364, 7.95], [1.68, 3.224, 8.482], [7.469, 8.053, 8.75], [3.839, 10.442, 12.688], [3.536, 7.303, 9.562], [3.017, 0.601, 13.951], [6.226, 5.941, 5.94], [8.746, 0.332, 5.82], [5.207, 4.403, 9.427], [3.801, 6.493, 10.952], [8.416, 2.32, 7.594], [9.149, 0.658, 10.746], [4.083, 3.239, 9.609], [5.539, 1.998, 6.369], [4.389, 0.881, 6.099], [0.305, 5.975, 12.568], [0.405, 7.827, 10.743], [8.011, 1.459, 9.899], [3.386, 0.126, 7.14], [2.132, 1.891, 10.738], [0.45, 4.872, 10.131], [2.026, 5.938, 6.304], [8.288, 10.245, 11.771], [3.609, 9.328, 11.557], [6.675, 3.678, 9.35], [6.88, 1.986, 5.447], [7.811, 8.13, 5.682], [4.512, 8.522, 9.127], [0.859, 4.606, 8.599], [10.111, 1.636, 11.614], [1.13, 2.038, 12.008], [1.22, 8.806, 6.793], [1.113, 4.979, 11.607], [5.074, 5.494, 10.654], [9.922, 4.499, 6.056], [8.8, 5.603, 5.661], [1.813, 5.718, 7.905], [5.887, 7.891, 8.609], [0.187, 7.577, 12.341], [1.115, 3.596, 12.409], [6.732, 8.374, 12.867], [4.932, 5.23, 8.06], [3.539, 5.602, 5.838], [2.196, 9.621, 10.783], [1.67, 1.245, 13.318], [0.9, 5.006, 5.54], [4.741, 9.513, 10.39], [0.903, 9.133, 9.929], [7.834, 8.095, 10.329], [9.174, 7.967, 12.671], [4.967, 3.49, 6.145], [1.839, 7.519, 6.051], [1.231, 8.364, 13.28], [8.409, 1.913, 6.023], [7.998, 6.759, 7.898], [3.024, 1.074, 8.384], [6.178, 5.239, 22.038], [7.289, 3.489, 21.747], [4.52, 0.029, 19.438], [10.011, 10.487, 21.55], [3.318, 1.798, 19.755], [7.62, 1.74, 23.561], [0.729, 10.395, 18.16], [4.811, 1.736, 23.513], [10.01, 3.482, 21.546], [3.513, 10.486, 23.137], [5.753, 5.339, 19.941], [2.041, 10.486, 21.745], [7.291, 10.491, 21.748], [1.884, 1.694, 18.282], [0.926, 1.736, 22.027], [5.426, 6.658, 17.76], [0.928, 8.736, 22.029], [2.369, 8.737, 23.559], [2.368, 1.739, 23.553], [8.765, 3.486, 23.135], [0.928, 5.235, 22.028], [9.671, 3.4, 19.455], [8.123, 3.223, 17.767], [2.949, 9.885, 15.04], [6.178, 8.74, 22.036], [8.505, 5.095, 19.549], [9.648, 6.958, 19.488], [7.978, 7.008, 18.159], [4.762, 10.489, 21.554], [4.296, 7.096, 19.412], [1.652, 5.743, 17.621], [8.765, 10.489, 23.136], [7.622, 5.237, 23.564], [9.542, 3.714, 16.22], [10.063, 1.737, 23.506], [4.812, 5.238, 23.512], [2.04, 6.986, 21.746], [6.175, 1.74, 22.037], [5.736, 1.59, 16.868], [3.197, 3.15, 17.528], [3.514, 6.985, 23.138], [3.511, 3.486, 23.137], [9.644, 0.049, 19.461], [10.008, 6.985, 21.546], [4.812, 8.736, 23.509], [0.621, 8.579, 19.911], [2.368, 5.236, 23.558], [3.044, 6.024, 16.035], [7.993, 0.165, 17.973], [8.768, 6.987, 23.137], [7.622, 8.743, 23.563], [0.653, 1.795, 19.945], [4.226, 3.661, 19.54], [9.134, 2.435, 14.828], [4.76, 6.987, 21.553], [10.063, 5.234, 23.503], [4.76, 3.487, 21.554], [2.041, 3.488, 21.741], [10.064, 8.732, 23.505], [5.415, 4.587, 15.968], [10.417, 7.053, 17.54], [5.918, 8.66, 19.889], [5.988, 1.452, 19.782], [7.134, 8.847, 18.205], [2.522, 7.531, 18.055], [7.29, 6.99, 21.753], [4.588, 10.496, 16.093], [6.97, 5.102, 18.148], [3.162, 0.158, 17.778], [8.573, 1.771, 19.744], [5.356, 9.596, 17.729], [0.565, 5.312, 19.582], [6.631, 8.424, 14.607], [8.625, 8.823, 19.661], [7.729, 1.041, 14.823], [5.222, 7.609, 15.169], [7.95, 8.215, 15.86], [3.318, 8.943, 19.843], [3.2, 5.33, 19.18], [4.782, 3.1, 16.614], [0.245, 2.929, 17.743], [0.561, 4.96, 16.118], [7.092, 1.763, 18.355], [1.885, 9.046, 18.708], [5.674, 3.526, 18.251], [8.29, 5.32, 16.323], [2.266, 7.311, 14.644], [8.893, 6.936, 16.571], [6.262, 10.149, 14.951], [4.808, 6.222, 16.09], [3.92, 1.633, 14.903]]}, "structure_after_r2SCAN": {"cell_angstrom": [10.5, 10.5, 29.0], "elements": "Si O Si Si Si O O O O Si O O Si O O O O O Si O O Si O O Si Si O Si O Si O O O O Si O O Si O Si O O O Si Si O Si Si Si O Si O O O Si O O O O O O O O Si O O O O O Si O O Hf O Hf O O O O O O Hf O O O Hf Hf O Hf O O Hf Hf Hf O O Hf O Hf O O Hf Hf Hf O Hf O O O Hf O O Hf Hf Hf O O O O O O Hf O O Hf O O O O O O O O O O Hf O O Hf Hf O O O O Al O Hg O O O O Al O O Al Al O O Hg Al O Al O", "tags": "0000100111000100000111001101100111011011100001101100001110011011110010002212121222122121222221112111211221222211221221211221112222211111121111111111111111111111111", "positions_angstrom": [[8.664, 9.329, 6.43], [10.185, 8.838, 6.369], [7.684, 6.596, 6.283], [7.259, 2.282, 8.709], [7.882, 8.594, 11.85], [2.057, 10.131, 6.351], [5.978, 1.662, 7.915], [2.554, 5.555, 11.448], [3.814, 7.757, 12.025], [2.747, 2.35, 9.308], [9.453, 3.037, 5.436], [3.985, 9.291, 7.826], [4.941, 5.082, 6.456], [10.152, 10.206, 9.906], [10.035, 4.465, 7.685], [1.264, 8.725, 8.415], [8.048, 9.364, 7.95], [1.68, 3.224, 8.482], [7.469, 8.053, 8.75], [3.786, 10.484, 12.623], [3.528, 7.306, 9.564], [2.844, 0.538, 13.839], [6.226, 5.941, 5.94], [8.746, 0.332, 5.82], [5.193, 4.399, 9.429], [3.765, 6.499, 10.963], [8.416, 2.32, 7.594], [9.074, 0.617, 10.738], [4.073, 3.23, 9.616], [5.539, 1.998, 6.369], [4.389, 0.881, 6.099], [0.128, 5.9, 12.501], [0.341, 7.783, 10.703], [7.944, 1.406, 9.885], [3.386, 0.126, 7.14], [2.083, 1.869, 10.7], [0.427, 4.849, 10.118], [2.026, 5.938, 6.304], [8.194, 10.202, 11.757], [3.573, 9.325, 11.527], [6.667, 3.677, 9.354], [6.88, 1.986, 5.447], [7.811, 8.13, 5.682], [4.512, 8.522, 9.127], [0.859, 4.606, 8.599], [10.013, 1.67, 11.536], [1.038, 2.029, 11.926], [1.22, 8.806, 6.793], [1.059, 4.959, 11.596], [5.018, 5.473, 10.669], [9.922, 4.499, 6.056], [8.8, 5.603, 5.661], [1.813, 5.718, 7.905], [5.887, 7.891, 8.609], [0.1, 7.509, 12.288], [1.098, 3.57, 12.385], [6.642, 8.178, 12.745], [4.932, 5.23, 8.06], [3.539, 5.602, 5.838], [2.14, 9.588, 10.79], [1.509, 1.171, 13.214], [0.9, 5.006, 5.54], [4.713, 9.53, 10.376], [0.857, 9.103, 9.923], [7.862, 8.054, 10.31], [9.133, 7.991, 12.681], [4.967, 3.49, 6.145], [1.839, 7.519, 6.051], [1.213, 8.179, 13.228], [8.409, 1.913, 6.023], [7.998, 6.759, 7.898], [3.024, 1.074, 8.384], [5.598, 4.705, 21.855], [6.71, 2.955, 21.565], [3.997, -0.489, 19.266], [9.431, 9.953, 21.367], [2.792, 1.317, 19.624], [7.04, 1.206, 23.379], [0.31, 9.874, 18.04], [4.231, 1.202, 23.331], [9.43, 2.948, 21.363], [2.934, 9.952, 22.954], [5.191, 4.887, 19.722], [1.462, 9.952, 21.562], [6.711, 9.957, 21.565], [1.422, 1.209, 18.133], [0.346, 1.202, 21.844], [4.992, 6.268, 17.562], [0.348, 8.202, 21.847], [1.79, 8.203, 23.376], [1.789, 1.205, 23.37], [8.186, 2.952, 22.952], [0.348, 4.701, 21.845], [9.192, 2.908, 19.248], [7.742, 2.728, 17.532], [2.672, 9.77, 14.824], [5.599, 8.206, 21.853], [7.985, 4.555, 19.371], [9.114, 6.399, 19.317], [7.496, 6.468, 17.976], [4.182, 9.955, 21.371], [3.815, 6.596, 19.217], [1.201, 5.241, 17.423], [8.185, 9.955, 22.954], [7.042, 4.704, 23.381], [9.125, 3.223, 16.011], [9.484, 1.203, 23.323], [4.232, 4.704, 23.33], [1.46, 6.452, 21.563], [5.596, 1.206, 21.854], [5.398, 1.163, 16.716], [2.833, 2.675, 17.391], [2.934, 6.452, 22.955], [2.932, 2.952, 22.954], [9.11, -0.445, 19.263], [9.429, 6.451, 21.363], [4.232, 8.202, 23.326], [0.071, 7.998, 19.745], [1.789, 4.702, 23.376], [2.689, 5.516, 15.857], [7.503, -0.342, 17.813], [8.188, 6.453, 22.955], [7.042, 8.209, 23.38], [0.105, 1.27, 19.757], [3.762, 3.166, 19.325], [8.783, 1.888, 14.648], [4.181, 6.453, 21.37], [9.484, 4.701, 23.32], [4.181, 2.953, 21.371], [1.461, 2.954, 21.558], [9.484, 8.198, 23.323], [5.095, 4.11, 16.069], [9.946, 6.521, 17.386], [5.38, 8.128, 19.706], [5.493, 0.813, 19.631], [6.65, 8.315, 18.016], [2.026, 7.042, 17.807], [6.71, 6.456, 21.57], [4.243, 10.144, 16.006], [6.481, 4.563, 17.904], [2.792, -0.165, 17.541], [8.044, 1.294, 19.55], [4.861, 9.07, 17.55], [0.051, 4.77, 19.417], [6.288, 7.965, 14.44], [8.112, 8.303, 19.466], [7.371, 0.513, 14.709], [4.946, 6.954, 14.824], [7.523, 7.751, 15.755], [2.763, 8.438, 19.635], [2.709, 4.838, 18.952], [4.31, 2.56, 16.327], [-0.155, 2.464, 17.548], [0.155, 4.467, 15.9], [6.604, 1.321, 18.236], [1.308, 8.442, 18.576], [5.402, 2.894, 18.304], [7.86, 4.827, 16.093], [2.022, 6.938, 14.563], [8.443, 6.43, 16.41], [5.86, 9.66, 14.846], [4.445, 5.746, 15.924], [3.684, 1.538, 14.874]]}, "run_times": ["melt and quench of 2 cells with the learned potential PET-MAD, 64 runs (163 atoms): 2,232 to 5,127 s each on 4 vCPUs (AMD EPYC, Intel Xeon).", "r²SCAN relaxation, 123 runs (163 atoms): 96 to 1,731 s each on 16 vCPUs (AMD EPYC, Intel Xeon).", "HSE06 single point, 3 runs (163 atoms): 412 to 767 s each on 16 vCPUs (AMD EPYC, Intel Xeon)."]}